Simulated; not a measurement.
{"formula": "ZrSe2", "space_group": "P-3m1", "property": "a U for most anions' p and metals' d shells, and the gap", "method": {"name": "ACBN0, starting from the crystal as relaxed in r²SCAN+rVV10", "program": "Octopus 16.4; Quantum ESPRESSO 7.5", "run_in": "PBEsol+U by ACBN0", "as_run": ["Octopus calculated a U, less its J, for each shell below, from its own orbitals and occupations by ACBN0, self-consistently in PBEsol, without spin or spin–orbit coupling and with no atom moved."], "by_quantity": ["band gap: PBEsol with ACBN0's U's"], "in_general": "ACBN0 gives most anions' p shells and most metals' filled or filling d shells a U, from their Hartree–Fock energy, self-consistently in PBEsol without spin–orbit coupling. Its orbitals aren't orthogonalised, which can change gaps by 1 eV. A magnet starts from its ground state's order, and its orbitals' states aren't searched. On 67 crystals, four magnetic, our tests missed measured gaps by 0.5 eV on average, and by up to 2.4. Octopus calculates the U's and the bands, and Quantum ESPRESSO checks the gap with the same U's. Our own scripts read the gaps from them."}, "notes": ["Octopus calculated a U, less its J, for each shell below, from its own orbitals and occupations by ACBN0, self-consistently in PBEsol, without spin or spin–orbit coupling and with no atom moved.", "Hubbard U: Zr 4d 1.12 and Se 4p 4.56 eV. No other shell gets one. A state counts towards a U by its share on that shell, so the U is smaller, often by half, where the shell's band mixes with another.", "The band edges were sought on the k-mesh, and at the ground state's own edges and nearest valleys."], "values": {"band_gap_by_ACBN0_in_eV": 0.79, "mean_U_of_the_most_electronegative_anion's_p_shell_by_ACBN0_in_eV": 4.6}, "structure": {"cell": {"a": 3.788, "c": 6.183}, "sites": [["Zr", "1a", 0, 0, 0], ["Se", "2d", "1/3", "2/3", 0.2537]], "relaxed_in": "r²SCAN+rVV10", "starting_structure": "a calculated one from the Materials Project"}, "notes_on_the_results": {"notes": ["Band gap: those U's give 0.79 eV (Quantum ESPRESSO, which checks it, gives 0.80 eV). It is indirect, and the least direct one is 1.44 eV. In plain PBEsol, on the same structure, the gap is 0.21 eV."]}, "run_times": {"this_calculation": ["Octopus, PBEsol ACBN0 self-consistent DFT+U ground state with a second run without U (3 atoms, 4×4×4 k-mesh, 22×22×36 real-space grid): 1.8 min on 16 vCPUs (Intel Xeon)."]}}